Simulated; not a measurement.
{"formula": "TaRhSi", "space_group": "Pnma", "property": "Seebeck coefficient against doping and temperature", "of": {"carriers": "electrons"}, "method": {"name": "Boltzmann equation at a constant relaxation time, on r²SCAN's bands with spin–orbit coupling", "program": "The DFT code and BoltzTraP2 26.3.1", "known_error": "In our tests on six undoped semimetals at 300 K, it had the wrong sign in four, and missed the measured coefficients by 9 to 177 μV/K. In later tests with the DFT code on ScAs and WSi₂, whose bands overlap by over 1 eV, it had the right signs, and missed their small coefficients by up to 7 μV/K. Our only test on a doped crystal whose bands overlap by over 0.1 eV in r²SCAN was Cu₃SbSe₄, which is really a semiconductor, and there it missed measured coefficients by up to 340 μV/K."}, "notes": ["BoltzTraP2 interpolated the bands from 786 k-points that symmetry leaves distinct, and misses further points near the edges by about 2 meV.", "Each mass is that of one parabolic band with as many electrons and the same conductivity or Seebeck coefficient. Those are of the electrons alone, and count the undoped crystal's own among them.", "The values without an axis are for grains of all orientations side by side.", "While one sign of carrier conducts, the coefficient depends on how the relaxation time changes with energy, and not on its length. The second set of values has scattering in proportion to the density of states, which in doped crystals missed measurements by more, nearly always falling short, and sometimes had the wrong sign. Among undoped semimetals it had the measured sign in CoSi, NbP, NbAs, TaAs and ScAs, but on r²SCAN's bands not in Fe₂VAl.", "Doping only moves the Fermi level in the static crystal's bands, which is crude at 10²¹ per cm³. Phonon drag and polarons are left out, and whether the crystal can be so doped or so heated isn't calculated."], "caution": "Some of these results are doubtful; see the notes after them.", "structure": {"cell": {"a": 6.378, "b": 3.737, "c": 7.293}, "sites": [["Ta", "4c", 0.0254, 0.25, 0.1728], ["Rh", "4c", 0.1444, 0.25, 0.5639], ["Si", "4c", 0.268, 0.25, 0.8755]], "relaxed_in": "r²SCAN", "starting_structure": "a measured one from the Crystallography Open Database"}, "values": {"net_doping_per_cm3": [1e+18, 1e+19, 1e+20, 1e+21], "seebeck_coefficient_microvolt_per_K": {"300 K": [12, 12, 11, -10], "600 K": [8, 8, 7, -12], "900 K": [1, 1, 0, -16]}, "seebeck_coefficient_with_scattering_by_density_of_states_microvolt_per_K": {"300 K": [-11, -11, -14, -14], "600 K": [-19, -19, -19, -11], "900 K": [-19, -19, -18, -7]}, "seebeck_coefficient_by_axis_microvolt_per_K": {"a": {"300 K": [19, 19, 18, -6], "600 K": [18, 18, 17, -4], "900 K": [10, 10, 9, -8]}, "b": {"300 K": [9, 9, 7, -16], "600 K": [4, 4, 2, -19], "900 K": [-1, -1, -3, -19]}, "c": {"300 K": [10, 10, 11, -5], "600 K": [4, 4, 3, -8], "900 K": [-5, -5, -6, -17]}}, "conductivity_over_relaxation_time_1e18_per_ohm_m_s": {"300 K": [53, 53, 52, 52], "600 K": [55, 55, 55, 55], "900 K": [58, 58, 58, 59]}, "conductivity_over_relaxation_time_by_axis_1e18_per_ohm_m_s": {"a": {"300 K": [46, 46, 45, 42], "600 K": [48, 48, 48, 46], "900 K": [51, 51, 50, 50]}, "b": {"300 K": [68, 68, 67, 72], "600 K": [73, 73, 73, 77], "900 K": [79, 79, 79, 82]}, "c": {"300 K": [44, 44, 43, 40], "600 K": [43, 43, 43, 43], "900 K": [44, 44, 44, 45]}}, "undoped_seebeck_coefficient_microvolt_per_K": {"300 K": 12, "600 K": 8, "900 K": 1}, "undoped_seebeck_coefficient_with_scattering_by_density_of_states_microvolt_per_K": {"300 K": -11, "600 K": -19, "900 K": -19}, "undoped_seebeck_coefficient_by_axis_microvolt_per_K": {"a": {"300 K": 19, "600 K": 18, "900 K": 10}, "b": {"300 K": 9, "600 K": 4, "900 K": -1}, "c": {"300 K": 10, "600 K": 4, "900 K": -5}}, "undoped_conductivity_over_relaxation_time_1e18_per_ohm_m_s": {"300 K": 53, "600 K": 55, "900 K": 58}, "undoped_conductivity_over_relaxation_time_by_axis_1e18_per_ohm_m_s": {"a": {"300 K": 46, "600 K": 48, "900 K": 51}, "b": {"300 K": 68, "600 K": 73, "900 K": 79}, "c": {"300 K": 44, "600 K": 43, "900 K": 44}}, "undoped_carriers_of_each_sign_per_cm3": {"300 K": 5.3e+20, "600 K": 6.5e+20, "900 K": 8.6e+20}, "fermi_level_above_the_conduction_band_bottom_eV": {"300 K": [0.22, 0.22, 0.23, 0.32], "600 K": [0.23, 0.23, 0.24, 0.32], "900 K": [0.24, 0.24, 0.24, 0.31]}, "conductivity_mass_in_electron_masses": {"300 K": [0.51, 0.51, 0.52, 0.67], "600 K": [0.59, 0.59, 0.61, 0.75], "900 K": [0.73, 0.73, 0.74, 0.88]}, "seebeck_mass_in_electron_masses": {"300 K": [0.98, 0.99, 0.99, 0.97], "600 K": [0.99, 0.99, 0.99, 1.0], "900 K": [1.1, 1.1, 1.1, 1.1]}, "highest_power_factor_over_relaxation_time_1e10_W_per_m_K2_s": {"300 K": 0.57, "600 K": 0.8, "900 K": 1.4}, "doping_at_that_power_factor_per_cm3": {"300 K": 1e+21, "600 K": 1e+21, "900 K": 1e+21}, "seebeck_coefficient_at_that_power_factor_microvolt_per_K": {"300 K": -10, "600 K": -12, "900 K": -16}, "overlap_of_these_bands_eV": 0.46}, "ground_state": {"method": "r²SCAN", "program": "dft", "energy_above_hull_meV_per_atom": 0, "magnetic_order": "none"}, "notes_on_the_results": {"notes": ["The undoped crystal's own electrons and holes change the coefficient by 10 μV/K or more up to 10²¹ per cm³ at 300 K, up to 10²¹ at 600 K and up to 10²¹ at 900 K, and the second set's often at heavier doping and lower temperature too. Those values, of which some even have their sign reversed, hang on the overlap, and on giving electrons and holes the same relaxation time. HSE06 gives these bands no gap.", "The bands have an overlap of 0.46 eV, against an overlap of 0.50 eV without spin–orbit coupling. A narrow gap or an overlap can change much with the method, and these results with it.", "Within 0.3 eV of their bottom, the conduction bands have minima at a point near k = (0.32, 0, 0.44) (4 valleys). Here k is in the reciprocal axes of the conventional cell. Valleys with a barrier of under 15 meV between them count as one.", "If the real crystal has a gap, even HSE06 may leave it too narrow or closed, since the structure was relaxed without one, which can move the bonds that set it.", "The undoped values hang on the overlap, and the coefficient above all on the assumption that electrons and holes have the same relaxation time. At 300, 600 and 900 K the two sets disagree even in its sign, so the bands alone don't settle it.", "The highest power factor is sought among the dopings of 10¹⁷ to 10²¹ per cm³ that give the coefficient the carriers' own sign, and leave the Fermi level within 0.5 eV of the overlap. At 300, 600 and 900 K it is still rising at one of those limits. At 300, 600 and 900 K its coefficient is under 100 μV/K in size, so the carriers' own conduction of heat would leave a poor thermoelectric."]}, "run_times": {"this_property": ["r²SCAN+SOC single point with band energies, 4 runs (12 atoms, 320 k-points): from 26 s (bands at 52 k-points) to 67 s (bands at 264 k-points) on 16 vCPUs (AMD EPYC), summing to 3.5 min.", "BoltzTraP2, band interpolation and Boltzmann transport (12 atoms, 12 bands, 786 irreducible k-points): 24 s on 4 vCPUs (Intel Xeon).", "BoltzTraP2, band interpolation and search for valleys (12 atoms, 12 bands, 786 irreducible k-points): 20 s on 4 vCPUs (Intel Xeon).", "Together these used 59 vCPU-minutes."]}}